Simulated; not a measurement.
{"formula": "CaAl4O7", "space_group": "C2/c", "property": "effective masses", "method": {"name": "r²SCAN without spin–orbit coupling or phonons, as the bare bands' conductivity masses, averaged over each edge's carriers at 300 K", "program": "The DFT code and BoltzTraP2 26.3.1", "known_error": "In our tests against HSE06 with spin–orbit coupling, r²SCAN's mean masses were 8% off for the electrons of 12 semiconductors and 13% off for the holes of nine, which were mostly too light."}, "notes": ["A carrier's mass is the harmonic mean over directions.", "The distance to the next band is the least at one k-point, among the states within 0.1 eV of the edge.", "The remaining notes are on the crystal's structure and ground state.", "The gap in r²SCAN is typically 20 to 30% too narrow, by our tests."], "values": {"electron_mass_mₑ": 0.44, "electron_masses_by_direction_mₑ": {"at 23° from a": 0.43, "along b": 0.45, "at 23° from the normal to the ab plane": 0.45}, "electron_density_of_states_mass_mₑ": 0.44, "effective_density_of_conduction_states_at_300_K_per_cm3": 7.2e+18, "conduction_bottom_at": "Γ", "distance_to_the_next_conduction_band_eV": 2.32, "hole_mass_mₑ": 2.1, "hole_masses_by_direction_mₑ": {"at 2° from c": 0.73, "at 2° from the normal to the bc plane": 24, "along b": 49}, "hole_density_of_states_mass_mₑ": 4.8, "effective_density_of_valence_states_at_300_K_per_cm3": 2.6e+20, "valence_top_at": "Γ", "distance_to_the_next_valence_band_eV": 0.47}, "structure": {"cell": {"a": 12.856, "b": 8.875, "c": 5.449, "beta": 106.51}, "sites": [["Ca", "4e", 0, 0.1937, 0.25], ["Al", "8f", 0.1204, 0.4405, 0.7443], ["Al", "8f", 0.1632, 0.0861, 0.8038], ["O", "4e", 0, 0.468, 0.25], ["O", "8f", 0.1153, 0.0533, 0.0689], ["O", "8f", 0.1185, 0.2549, 0.6488], ["O", "8f", 0.1929, 0.4435, 0.0809]], "relaxed_in": "r²SCAN", "starting_structure": "a measured one from the Crystallography Open Database"}, "ground_state": {"method": "r²SCAN", "program": "dft", "energy_above_hull_meV_per_atom": 2, "magnetic_order": "none"}, "run_times": {"this_property": ["r²SCAN single point with band energies, 5 runs (24 atoms, 36 k-points): from 14 s (bands at 57 k-points) to 35 s (bands at 320 k-points) on 16 vCPUs, summing to 2.2 min.", "BoltzTraP2, band interpolation and Boltzmann transport (24 atoms, 2 bands, 476 irreducible k-points): 4 s on 4 vCPUs (AMD EPYC).", "Together these used 35 vCPU-minutes."]}}